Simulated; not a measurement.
{"formula": "Ca2AuSi3", "space_group": "Fmmm", "property": "electric field gradients and quadrupole couplings", "method": {"name": "r²SCAN", "program": "dft", "known_error": "These runs use's own PAW data, which differ from the ground state's."}, "notes": ["The gradients are for atoms at rest. Vzz is the tensor's principal value of largest size. A coupling is the size of eQVzz/h, for the isotope's tabulated quadrupole moment Q (Stone, IAEA, INDC(NDS)-0833, 2021). A site's number counts its element's sites in the structure's order.", "Spin–orbit coupling is left out, which can move the gradients at and beside Au. In our tests it moved some heavy elements' by next to nothing, and Bi's in Bi₂Se₃ by over half."], "caution": "Some of these results are doubtful; see the notes after them.", "structure": {"cell": {"a": 8.216, "b": 8.71, "c": 14.238}, "sites": [["Ca", "8f", 0.25, 0.25, 0.25], ["Ca", "8h", 0, 0.2488, 0], ["Au", "8i", 0, 0, 0.3335], ["Si", "8i", 0, 0, 0.1635], ["Si", "16n", 0.2457, 0, 0.0816]], "relaxed_in": "r²SCAN", "starting_structure": "a calculated one from the Open Quantum Materials Database"}, "values": {"sites": {"Ca1": {"Vzz_1e21_V_per_m2": 0.56, "asymmetry": 0.4, "isotope": "43Ca", "quadrupole_coupling_size_MHz": 0.554, "highest_NQR_line_MHz": 0.117}, "Ca2": {"Vzz_1e21_V_per_m2": 0.24, "asymmetry": 0.85, "isotope": "43Ca", "quadrupole_coupling_size_MHz": 0.234, "highest_NQR_line_MHz": 0.046}, "Au": {"Vzz_1e21_V_per_m2": 38.0, "asymmetry": 0.03, "Vzz_axis": "along b", "isotope": "197Au", "quadrupole_coupling_size_MHz": 502, "highest_NQR_line_MHz": 251}, "Si1": {"Vzz_1e21_V_per_m2": 1.28, "asymmetry": 0.33}, "Si2": {"Vzz_1e21_V_per_m2": -1.19, "asymmetry": 0.7}}}, "ground_state": {"method": "r²SCAN", "program": "dft", "energy_above_hull_meV_per_atom": 0, "magnetic_order": "none"}, "notes_on_the_results": {"notes": ["By Löwdin's projections in the DFT code, Au's d orbitals hold 9.57 electrons, and dxy + dx²−y² − (dxz + dyz)/2 − dz² is −0.09, with z along the axis of Vzz. These counts move charge from anions to cations, so they compare only between sites with like neighbours, and to about 0.03 electron. A positive imbalance makes Vzz more positive, but uneven p orbitals, which aren't counted, often outweigh it.", "The gradient at Au is less sure than the known error says. Those of linear gold(I) were 11 to 38% too small, and those of square-planar gold(III) up to 1.9 mm/s off, most of all where the measured one is near zero.", "At Ca1, Ca2, Si1 and Si2, a coarser mesh of k-points may change the gradient by up to a quarter, or by 0.04 × 10²¹ V/m² where it is small.", "Where the asymmetry is near 1, Vzz's sign and axis say little."]}, "run_times": {"this_property": ["r²SCAN single point with electric field gradients (12 atoms, 864 k-points): 2.6 min on 4 vCPUs (Intel Xeon).", "r²SCAN single point with electric field gradients on a coarser k-mesh as a check (12 atoms, 360 k-points): 35 s on 4 vCPUs (Intel Xeon).", "r²SCAN single point (12 atoms, 360 k-points): 10 s on 16 vCPUs (AMD EPYC).", "Together these used 15 vCPU-minutes."]}}